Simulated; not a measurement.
{"reaction": "InH2Me → InH + CH4", "what": "Reductive elimination of H–Me from dihydrido(methyl)indium, in the gas", "ligands": {"Me": "methyl"}, "about": "Each species is calculated as one uncharged molecule in vacuum, in its lowest form found, whatever its form in a real solid, liquid or vapour. Molecules are chosen to fill series, and some have never been made.", "series": ["Reductive elimination of H–Me from MH2Me, in the gas", "Reductive elimination of H–X from InH2X, in the gas"], "method": {"program": "The DFT code, in Gaussian basis sets, with all electrons and scalar relativity (X2C).", "structures": "Shapes, conformers and spins were searched with the learned potential OrbMol-v2. The lowest few of each spin were then relaxed in PBE0-D3(BJ), which also gave the harmonic vibrations. That used x2c-TZVPPall on C and H, and the energies' basis on other atoms.", "energies": "Single points on those structures, each with a search for lower electronic states, in x2c-TZVPPall (quadruple zeta from K on) with added diffuse functions, and with no counterpoise correction. Open shells are unrestricted, and so is a singlet where that lowers it. Each species has the spin that is lowest in ωB97M-V, which is the main method. ωB97M(2) is a double hybrid.", "CCSD(T)": "On restricted Hartree–Fock orbitals, in x2c-TZVPPall, plus MP2's change on going to x2c-QZVPPall with added diffuse functions. Hf to Hg instead have cc-pwCVTZ-PP and cc-pwCVQZ-PP, with core potentials. The valence is correlated, with any shells just under it, and the rest is frozen. It isn't extrapolated to a complete basis.", "thermal_terms": "An ideal gas at 1 bar, of rigid rotors with PBE0-D3(BJ)'s unscaled harmonic vibrations. The entropy of modes under about 100 cm⁻¹ is damped by Grimme's formula. Only one conformer counts, so entropies and free energies of floppy molecules are rough. All the methods share these terms, and the spin–orbit shift.", "charges_and_bond_orders": "Intrinsic charges and spin populations come from the DFT code's own form of intrinsic atomic orbitals, and bond orders are Wiberg–Mayer indices in similar orbitals.", "spin_orbit_coupling": "Its shift is that of self-consistent two-component PBE0, in a triple-zeta basis with spin–orbit core potentials on heavy atoms. A light degenerate radical has its first-order lowering instead, and a free F, Cl or Br atom has its hydride's shift plus that lowering (an atom's from the DFT code's built-in PBE atom)."}, "check_against_measurements": "This reaction counts as unchecked, as the check had too few cases like it. On 16 measured enthalpies of reductive elimination (of H2, CH4, SiH4 or a halogen, mostly from groups 13 and 14), ωB97M-V is off by a mean of 11 kJ/mol (3.7%), and passes the marks that were set beforehand.", "check_of_the_search": "Of 139 random reactions that were searched again, with 2.5 times the effort and other random starts, 0 of 263 species and 2 of 32 saddles came out over 4 kJ/mol lower. The largest fall in a barrier was 41 kJ/mol (13%). The reaction enthalpies moved by a mean of 0.1 kJ/mol (0.04%). That leaves out 1 whose repeat hadn't ended.", "products_less_reactants": {"enthalpy_at_298_K_kJ_per_mol": {"ωB97M-V": -18.8, "PBE0-D3(BJ)": -21.0, "r²SCAN-D4": -17.4, "ωB97M(2)": -23.5, "CCSD(T)": -33.8}, "agreement": "The 5 values agree on its sign. They span 16 kJ/mol, or 87% of ωB97M-V's.", "its_parts_kJ_per_mol": {"ωB97M-V electronic energy": -26.5, "spin–orbit shift": 0.2, "PBE0-D3(BJ) zero-point energy": 4.3, "heating to 298 K": 3.1}, "PBE0-D3(BJ)_entropy_at_298_K_J_per_mol_K": 103, "ωB97M-V_Gibbs_energy_at_1_bar_kJ_per_mol": {"298 K": -50, "500 K": -71, "700 K": -91}, "D3(BJ)_dispersion's_part_of_PBE0's_value_kJ_per_mol": 4.1}, "barrier": {"path": "One step, in the reactant's spin, in which a hydrogen moves from the centre to the ligand, which leaves. No other mechanism was searched, and one may be faster.", "search": "It's the lowest found in 16 tries with the learned potential OrbMol-v2, refined in PBE0-D3(BJ). It was followed downhill to both sides in PBE0-D3(BJ) too.", "check_against_measurements": "This reaction counts as unchecked, as the check had too few cases like it. A check on 9 measured activation energies (of β-hydride elimination from alkyls of B, Al and Ga, and of the decay of SiH4, Si2H6 and GeH4) missed its marks, as only 5 gave a saddle in PBE0. With ωB97M-V added for such saddles, 9 of the same cases give one, and ωB97M-V is off by a mean of 10 kJ/mol (6.3%), and most on Si2H6, whose saddle lies under its products. Its changes between like molecules are 83% off, and too few are clear for a verdict.", "from_the_separate_reactants_to_the_saddle_without_tunnelling": {"enthalpy_at_298_K_kJ_per_mol": {"ωB97M-V": 245.4, "PBE0-D3(BJ)": 224.5, "r²SCAN-D4": 211.6, "ωB97M(2)": 243.8, "CCSD(T)": 226.2}, "agreement": "The 5 values agree on its sign. They span 34 kJ/mol, or 14% of ωB97M-V's.", "its_parts_kJ_per_mol": {"ωB97M-V electronic energy": 250.1, "spin–orbit shift": -0.1, "PBE0-D3(BJ) zero-point energy": -4.0, "heating to 298 K": -0.5}, "PBE0-D3(BJ)_entropy_at_298_K_J_per_mol_K": 2, "ωB97M-V_Gibbs_energy_at_1_bar_kJ_per_mol": {"298 K": 245, "500 K": 244, "700 K": 243}, "D3(BJ)_dispersion's_part_of_PBE0's_value_kJ_per_mol": -0.4}, "saddle_in_PBE0-D3(BJ)": {"imaginary_wavenumber_cm⁻¹": 1215, "breaking": [{"bond": "In–H", "length_Å": 1.686, "order": 0.78}, {"bond": "In–C", "length_Å": 2.483, "order": 0.78}], "forming": [{"bond": "C–H", "length_Å": 1.868, "order": 0.17}], "moving_hydrogen's_intrinsic_charge_e": 0.03, "centre's_intrinsic_charge_e": 0.37, "atoms_Å": "In 0.000 0.000 0.000; H -0.260 -1.611 0.488; H 1.128 1.241 -0.173; C 2.432 0.083 0.496; H 2.451 -0.181 1.555; H 2.809 -0.733 -0.123; H 3.017 0.984 0.325"}}, "rates": {"method": "Transition-state theory for this one path, with no tunnelling or recrossing. It's capped where the step or its reverse would outrun the collisions of hard spheres 5 Å across. It's the forward rate alone, in the high-pressure limit, so a small molecule at a reactor's pressure can be far slower, and a surface far faster. The rates aren't checked against measurements, and an error of 10 kJ/mol changes one 8-fold at 300 °C. The methods share their entropies, whose error can be tenfold too, and isn't in the spread.", "200 °C": {"log10_of_the_rate_per_s": {"ωB97M-V": -13.9, "PBE0-D3(BJ)": -11.6, "r²SCAN-D4": -10.2, "ωB97M(2)": -13.8, "CCSD(T)": -11.8}, "spread_across_methods_in_powers_of_ten": 3.7, "in_ωB97M-V": {"set_by": "the saddle", "ΔH_kJ_per_mol": 245, "log10_of_the_prefactor_of_exp(−ΔH/RT)_per_s": 13.1}}, "300 °C": {"log10_of_the_rate_per_s": {"ωB97M-V": -9.1, "PBE0-D3(BJ)": -7.2, "r²SCAN-D4": -6.0, "ωB97M(2)": -9.0, "CCSD(T)": -7.4}, "spread_across_methods_in_powers_of_ten": 3.1, "in_ωB97M-V": {"set_by": "the saddle", "ΔH_kJ_per_mol": 244, "log10_of_the_prefactor_of_exp(−ΔH/RT)_per_s": 13.1}}, "400 °C": {"log10_of_the_rate_per_s": {"ωB97M-V": -5.7, "PBE0-D3(BJ)": -4.1, "r²SCAN-D4": -3.1, "ωB97M(2)": -5.6, "CCSD(T)": -4.2}, "spread_across_methods_in_powers_of_ten": 2.6, "in_ωB97M-V": {"set_by": "the saddle", "ΔH_kJ_per_mol": 244, "log10_of_the_prefactor_of_exp(−ΔH/RT)_per_s": 13.2}}}, "species": [{"species": "InH2Me", "name": "dihydrido(methyl)indium", "formula": "CH5In", "spin": "singlet", "starts_relaxed": {"by the learned potential": 24, "by DFT, until clearly higher": 3}, "in_PBE0-D3(BJ)": {"bonds_to_the_centre": [{"ligand": "H", "count": 2, "distances_Å": {"In–H": 1.732}, "bond_order": 0.92, "relaxed_force_constant_N_per_m": 183, "ligand's_intrinsic_charge_e": -0.2}, {"ligand": "Me", "count": 1, "distances_Å": {"In–C": 2.153}, "bond_order": 0.89, "relaxed_force_constant_N_per_m": 194, "ligand's_intrinsic_charge_e": -0.32}], "angles_degrees": {"C–In–H": [120, 121], "H–In–H": [119]}, "centre's_charge_e": {"intrinsic": 0.71, "Bader": 1.15}, "dipole_moment_D": 0.69, "highest_filled_level_eV": -7.57, "orbital_gap_eV": 6.02, "zero_point_energy_kJ_per_mol": 121.9, "entropy_at_298_K_J_per_mol_K": 291, "strongest_harmonic_infrared_bands_[cm⁻¹,km/mol]": [[461, 76], [614, 149], [694, 77], [1784, 334], [1794, 158]], "atoms_Å": "In 0.000 0.000 0.000; H -1.052 -1.355 0.242; H -0.660 1.480 -0.609; C 2.095 -0.179 0.464; H 2.217 -0.436 1.518; H 2.536 -0.986 -0.124; H 2.635 0.745 0.260"}}, {"species": "InH", "name": "indium monohydride", "formula": "HIn", "spin": "singlet", "spins_tried": ["singlet", "triplet"], "starts_relaxed": {"by the learned potential": 14, "by DFT, until clearly higher": 2}, "in_PBE0-D3(BJ)": {"bonds_to_the_centre": [{"ligand": "H", "count": 1, "distances_Å": {"In–H": 1.851}, "bond_order": 0.94, "relaxed_force_constant_N_per_m": 124, "ligand's_intrinsic_charge_e": -0.24}], "centre's_charge_e": {"intrinsic": 0.24, "Bader": 0.5}, "dipole_moment_D": 0.8, "highest_filled_level_eV": -5.7, "orbital_gap_eV": 3.95, "zero_point_energy_kJ_per_mol": 8.7, "entropy_at_298_K_J_per_mol_K": 208, "strongest_harmonic_infrared_bands_[cm⁻¹,km/mol]": [[1454, 933]], "atoms_Å": "In 0.000 0.000 0.000; H -0.971 0.899 1.295"}}, {"species": "CH4", "name": "methane", "formula": "CH4", "smiles": "C", "spin": "singlet"}], "run_times": ["search over shapes, conformers and spins, with the learned potential OrbMol-v2, 3 runs (2 to 7 atoms): 8 to 18 s each on 4 vCPUs (AMD EPYC).", "PBE0-D3(BJ) relaxations and vibrations, in the DFT code, 3 runs (2 to 7 atoms): 7 to 67 s each on 4 vCPUs (AMD EPYC).", "single points in four functionals, with PBE0's charges and bond orders, in the DFT code, 4 runs (2 to 7 atoms): 14 to 85 s each on 4 vCPUs (AMD EPYC).", "PBE0 single points without and with spin–orbit coupling, in the DFT code, 4 runs (2 to 7 atoms): 3 to 8 s each on 4 vCPUs (AMD EPYC).", "CCSD(T) in a triple-zeta basis, and MP2 in a quadruple-zeta one, in the DFT code, 2 runs (7 atoms): 13 s each on 8 vCPUs (AMD EPYC).", "CCSD(T) in a triple-zeta basis, and MP2 in a quadruple-zeta one, in the DFT code, 2 runs (2 to 5 atoms): 5 to 6 s each on 4 vCPUs (AMD EPYC).", "search for the saddle point, with the learned potential OrbMol-v2 (7 atoms): 79 s on 4 vCPUs (AMD EPYC).", "PBE0-D3(BJ) saddle search and vibrations, in the DFT code (7 atoms): 120 s on 4 vCPUs (AMD EPYC)."]}